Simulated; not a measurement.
{"formula": "BaV6O11", "space_group": "P6_3/mmc", "property": "surface energy and work function", "of": {"face": "(1 0 -1 1)", "terminations": ["half a plane of O, with V at 0.46 Å, BaO2 at 0.73 Å and 3 V at 1.15 Å beneath it as cut", "O, with half a plane of O at 0.94 Å and V at 1.43 Å beneath it as cut"]}, "method": {"name": "r²SCAN on a slab", "program": "dft", "known_error": "In our r²SCAN tests on four faces of Fe and Ni, work functions were 0.25 to 1.0 eV too low, and Fe's mean surface energy matched measurement; other magnets' are untested."}, "notes": ["The slab was started in the crystal's magnetic order, and no other was tried at the face.", "The surface stress is rough: in our test on one face of a metal, it went from 0.8 to 1.9 N/m with the mesh and the thickness.", "The moments are sizes, for each element's outermost atoms, however deep those lie. Each is within a sphere whose radius is about 0.4 of its atom's shortest bond, so a change in that bond at the face changes the value by that alone.", "The cut isn't flat, but goes round some atoms.", "The cut breaks 17.1 V–O (1.94 to 2.17 Å) and 11.0 Ba–O (2.79 to 2.91 Å) bonds per nm², for the two new faces together.", "The slab's two sides differ, so its energy and stress are their means, and any pair of numbers is in the order of the terminations.", "The slab's atoms weren't shaken in DFT, so any distortion that orders the orbitals at the face may have been missed. In our tests with a U on six faces whose ions have a choice of orbitals, shaking lowered two surface energies, by 12 and 23%.", "The slab is bare and stoichiometric. A learned potential (PET-OMat) chose its cut and starting positions, from which r²SCAN relaxed it, with its middle held. A reconstruction may have been missed, and no other thickness was tried.", "The remaining notes are on the crystal's structure and ground state.", "Without a U, r²SCAN can turn an insulating oxide or halide with moments into a metal.", "r²SCAN can give a metal moments that are too large, or that the real one lacks, and can choose the wrong order."], "caution": "Some of these results are doubtful; see the notes after them.", "values": {"mean_surface_energy_J_per_m2": 1.33, "work_function_eV": [3.08, 5.2], "mean_tensile_surface_stress_averaged_over_directions_N_per_m": 0.1, "outer_atoms_move_out_from_slab_middle_A": [{"O": -0.01}, {"O": -0.28}], "moment_within_spheres_of_topmost_atoms_μB": [{"V": 0.91}, {"V": 1.31}], "their_moment_within_spheres_in_the_crystal_μB": [{"V": 1.35}, {"V": 1.35}]}, "structure": {"cell": {"a": 5.802, "c": 13.227}, "sites": [["Ba", "2c", "1/3", "2/3", 0.25], ["V", "2d", "1/3", "2/3", 0.75], ["V", "4e", 0, 0, 0.1471], ["V", "6g", 0.5, 0, 0], ["O", "4f", "1/3", "2/3", 0.5856], ["O", "6h", 0.8502, 0.7004, 0.25], ["O", "12k", 0.1705, 0.341, 0.0789]], "relaxed_in": "r²SCAN", "starting_structure": "a calculated one from the Materials Project", "slab": {"atoms": 108, "thickness_A": 14.1, "surface_cell": {"a": 5.8, "b": 14.44, "gamma": 78.4}}}, "ground_state": {"method": "r²SCAN", "program": "dft", "energy_above_hull_meV_per_atom": 1, "magnetic_order": "ferromagnetic"}, "notes_on_the_results": {"notes": ["Relaxing forms new V–O bonds of 1.94 Å in place of severed ones.", "It moves V atoms by up to 1.3 Å, so the values are of a face that has rearranged, and may no longer end as it was cut.", "In r²SCAN+U (U = 1 eV on V) the crystal has a gap of 0.37 eV. Here it's relaxed and cut without the U, which our slabs keep only for closed shells, or for magnets with a clear gap. The slab's d or f electrons may still have settled in other orbitals than the crystal's, which isn't checked directly.", "The remaining notes are on the crystal's structure and ground state.", "The V ions lie on a symmetry axis and, by a rough count from the net moment, may have their d level partly filled, and no run started from a Jahn–Teller distortion that alternates from ion to ion. So r²SCAN could have missed a gap that needs such a distortion, or an order of the orbitals or charges."]}, "run_times": {"this_property": ["The learned potential PET-OMat, first guess at the structure, which DFT may not use (36 atoms): 11 s on 4 vCPUs (AMD EPYC).", "The learned potential PET-OMat, screening and relaxations of candidate slabs, 6 runs: from 11 s (at most 96 atoms) to 7.0 min (at most 163 atoms, 7 faces) on 16 vCPUs (AMD EPYC), summing to 16 min.", "r²SCAN relaxation in a fixed cell, 2 runs (spin-polarised, cell with vacuum): 90 s (36 atoms, 49 k-points, 7 steps) and 4.9 min (108 atoms, 21 k-points, 9 steps) on 16 vCPUs (AMD EPYC).", "r²SCAN relaxation in a fixed cell (108 atoms, 21 k-points, spin-polarised, cell with vacuum, 11 steps): 11 min on 32 vCPUs (AMD EPYC).", "r²SCAN single point, 5 runs (spin-polarised): from 40 s (36 atoms, 500 k-points) to 8.4 min (108 atoms, 50 k-points, cell with vacuum) on 16 vCPUs (AMD EPYC), summing to 18 min.", "r²SCAN single point (108 atoms, 40 k-points, spin-polarised, cell with vacuum): 9.5 min on 32 vCPUs (AMD EPYC).", "Together these used 21 vCPU-hours.", "These runs were for 3 cuts of its faces together."]}}